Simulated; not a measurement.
{"molecule": "RuBr", "what": "The cross section and rate for the ionisation of ruthenium monobromide by electrons, with its polarisability, in the gas", "formula": "BrRu", "about": "Each species is calculated as one molecule in vacuum, in its lowest form found. Molecules are chosen to fill series, and some have never been made.", "series": ["The ions of MBr, in the gas", "The ions of RuX, in the gas", "The ions of RuOₙBr, in the gas", "The ions of RuClₙBr, in the gas", "The ions of RuBrₙ, in the gas", "The ions of RuBr(CO)ₙ, in the gas"], "method": {"structure": "The lowest form found of the neutral, a quartet, from starts that the learned potential OrbMol-v2 proposed. It was relaxed in ωB97X-D3(BJ), in PySCF.", "cross_section": "The binary-encounter-Bethe (BEB) model of Kim and Rudd (Phys. Rev. A 50, 3954), a formula with no fitted constant, on the binding and kinetic energies of Hartree–Fock orbitals from PySCF 2.15.1. Those are in def2-TZVP. The level with the largest share (69%) of the orbital that ωB97X-D3(BJ)'s ion lacks is moved to ωB97M-V's vertical ionisation energy, as is any that lies above that, and the others keep Hartree–Fock's energies, which are often too deep. The rates depend strongly on those levels, so they're rougher than the peak. It's the total over all the ions that a collision gives, but leaves out excitation followed by autoionisation. Orbitals of like energies are listed together. Atoms beyond Ne have that basis uncontracted, and SBKJC core potentials, after Huo and Kim (Chem. Phys. Lett. 319, 576). Ionisation from those cores is left out.", "on_G₀W₀'s_levels": "The same sum, on ωB97X-D3(BJ)'s orbitals in that basis, with their binding energies from PySCF's G₀W₀ (density-fitted, by analytic continuation), and with no level moved. Each estimates a band of the photoelectron spectrum, without spin–orbit coupling, though beyond about 20 eV a real band often breaks up into satellites. Levels that DFT puts deeper than 40 eV only keep DFT's energies, and are marked so. A level's make-up is Löwdin's, in the free atoms' orbitals. Each spin has levels of its own, which only roughly stand for the ion's multiplets.", "dipole_and_polarisability": "ωB97M-V without its VV10 term, in PySCF, with all electrons in x2c-TZVPPall and diffuse functions. The polarisability is the electronic part alone, from the dipole in small static fields."}, "checks_against_measurements": ["On 1 measured peak cross section of a transition metal's compound, BEB on Hartree–Fock's levels is off by 0.30 Å² (2.0%), but that is too few to judge. BEB on G₀W₀'s levels is off by 9.7%.", "The rates, and the cross sections away from the peak, aren't checked.", "On 23 measured first photoelectron bands of transition metals' compounds (mostly closed shells), G₀W₀ is off by a mean of 0.25 eV (2.6%) and at most 0.7 eV, which passes the limit of 5% that was set beforehand. Their deeper levels aren't checked.", "On 16 measured polarisabilities (of hydrides, halides, three metallocenes and OsO4), ωB97M-V is off by a mean of 0.31 Å³ (3.6%), which passes the limit of 6% that was set beforehand, as do its trends. It had no case like this one, so this counts as unchecked."], "vertical_ionisation_energy_eV": {"ωB97M-V": 8.34, "PBE0-D3(BJ)": 8.16, "r²SCAN-D4": 8.04, "B2GP-PLYP-D3(BJ)": 8.2, "CCSD(T)": 8.13}, "Hartree–Fock_orbitals_[binding_eV,kinetic_eV,electrons]": [[9.0, 37.5, 2, "moved to the ionisation energy"], [9.3, 25.7, 2], [9.4, 29.0, 1], [10.9, 23.4, 1], [11.0, 44.0, 2], [12.3, 63.6, 2], [13.2, 64.5, 2], [13.6, 55.1, 1], [25.8, 13.8, 2], [56.4, 60.2, 3], [62.5, 59.5, 3], [84.3, 37.2, 1], [89.1, 36.7, 1]], "BEB_cross_section_Å²": {"10 eV": 0.484, "12 eV": 1.54, "15 eV": 3.4, "20 eV": 5.87, "30 eV": 8.64, "50 eV": 10.4, "70 eV": 10.6, "100 eV": 10.0, "200 eV": 7.78, "500 eV": 4.52, "1000 eV": 2.73}, "its_peak": {"eV": 64, "Å²": 10.6}, "BEB_rate_coefficient_for_Maxwellian_electrons_m³_per_s": {"kT = 2 eV": {"value": 7.3e-16, "with_the_methods'_highest_and_lowest_ionisation_energies": [7.3e-16, 8.1e-16]}, "kT = 3 eV": {"value": 4.6e-15, "with_the_methods'_highest_and_lowest_ionisation_energies": [4.6e-15, 4.9e-15]}, "kT = 5 eV": {"value": 2.3e-14, "with_the_methods'_highest_and_lowest_ionisation_energies": [2.3e-14, 2.4e-14]}, "kT = 10 eV": {"value": 9.5e-14, "with_the_methods'_highest_and_lowest_ionisation_energies": [9.5e-14, 9.8e-14]}}, "on_G₀W₀'s_levels": {"G₀W₀_levels_[binding_eV,kinetic_eV,electrons,make-up]": [[8.1, 51.9, 2, "68% Ru 4d, 32% Br 4p"], [8.9, 38.6, 3, "59% Br 4p, 35% Ru 4d"], [10.0, 30.5, 2, "64% Br 4p, 35% Ru 4d"], [10.2, 63.0, 2, "93% Ru 4d"], [10.7, 23.4, 1, "81% Br 4p"], [11.1, 50.3, 2, "73% Ru 4d, 27% Br 4p"], [11.9, 42.9, 1, "54% Ru 4d, 43% Br 4p"], [22.4, 14.1, 2, "94% Br 4s"], [51.3, 60.3, 3, "100% Ru 4p", "DFT's"], [53.9, 60.1, 3, "100% Ru 4p", "DFT's"], [74.9, 37.4, 1, "100% Ru 4s", "DFT's"], [77.1, 37.3, 1, "100% Ru 4s", "DFT's"]], "BEB_cross_section_Å²": {"10 eV": 0.555, "12 eV": 1.92, "15 eV": 4.08, "20 eV": 6.75, "30 eV": 9.79, "50 eV": 11.7, "70 eV": 11.9, "100 eV": 11.3, "200 eV": 8.71, "500 eV": 5.04, "1000 eV": 3.04}, "its_peak": {"eV": 63, "Å²": 11.9}, "BEB_rate_coefficient_for_Maxwellian_electrons_m³_per_s": {"kT = 2 eV": 9e-16, "kT = 3 eV": 5.5e-15, "kT = 5 eV": 2.7e-14, "kT = 10 eV": 1.1e-13}, "agreement": "Its first level, at 8.13 eV, is 1% below ωB97M-V's vertical ionisation energy without its spin–orbit shift. Its peak is 12% above that on Hartree–Fock's levels, and its rate at kT = 3 eV is 20% above theirs."}, "in_ωB97M-V": {"dipole_moment_D": 5.3, "mean_polarisability_Å³": 9.33}, "atoms_in_ωB97X-D3(BJ)_Å": "Ru 0.000 0.000 0.000; Br 0.252 1.067 2.132", "notes_on_the_results": {"doubts": ["The spin–orbit shift, which is only rough for a transition metal's ions, is 0.17 eV for the vertical ionisation energy."]}, "run_times": ["ωB97X-D3(BJ) relaxations of a neutral species, with its vibrations, and its single points in four functionals and with spin–orbit coupling, and its ions at that structure, its Hartree–Fock orbitals and its dipole in small fields, in PySCF (2 atoms): 567 s on 4 vCPUs (AMD EPYC).", "ωB97X-D3(BJ) single points of a neutral and its cation, with the neutral's Hartree–Fock orbitals and G0W0 levels, in PySCF (2 atoms): 54 s on 4 vCPUs (Intel Xeon)."]}